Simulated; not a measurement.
{"property": "hyperfine couplings of a paramagnetic defect, as ESR and ENDOR would see them", "host": "crystalline InGaZnO₄, with Ga and Zn ordered in rows", "formula": "InGaZnO4", "defect": "Fe on a site of Ga", "symbol": "Fe_Ga", "charge": 1, "spin_S": "2", "method": "Every coupling is calculated by DFT, and not measured, in the plane-wave PAW program VASP 6.6.1 (a patched build), with the tensors as in Szász, Hornos, Marsman and Gali (Phys. Rev. B 88, 075202). Each is under its method's name: the screened hybrid HSE06; DD-PBE0, an unscreened hybrid with a share of 1/ε∞ = 0.247 of exact exchange (with ε∞ from r²SCAN in our DFT code); the meta-GGA r²SCAN; or the GGA PBEsol. With less exact exchange a trapped carrier tends to spread further. The cell has 168 sites, on r²SCAN's lattice from our DFT code, with the Γ point alone, a cutoff of 405 eV and the PAW files Fe_pv, Ga_d_GW, In_d, O and Zn_GW. The starting structure and the spin came from an earlier search over sites, shapes and spins, in r²SCAN and HSE06 in our DFT code. HSE06 relaxed it at that spin, aiming at forces under 0.05 eV/Å. Each method was then made self-consistent at that one structure and spin, from HSE06's orbitals. The contact term includes VASP's perturbative term for the core's polarisation at Fe and O, which VASP finds with a GGA's potential in every method. It leaves out the frozen core's polarisation at Ga, In and Zn. No zero-field splitting is given, since this method can't give one for spins on heavier atoms or on separate anions. The calculation is scalar-relativistic, with no spin–orbit coupling, and so has no g shift and no orbital term. It has no vibrations either. Nuclear spins, moments and abundances are from EasySpin's table, after Stone (IAEA INDC(NDS)-0658 and 0650). For Zn the quadrupole moment is from Stone's later table (INDC(NDS)-0833).", "lab_check": "For transition-metal guests' own nuclei, the method missed its check against 28 measured couplings: HSE06's median error in a coupling's size was 39%, with 8 within 30%. DD-PBE0's was 39%, r²SCAN's 51% and PBEsol's 48%. Even the 16 d³ and d⁵ ions of V to Fe, which have little orbital moment, were all too small in size in HSE06, by 30 to 57%. The 5 d⁷ and d⁸ ions of Co, Ni and Cu, whose orbital term is left out, were all too large, by 15 to 216%. For nuclei other than transition-metal guests' own, the method passed its check against 73 measured couplings of 45 centres: HSE06's median error in a coupling's size was 7%, with 65 within 30%. DD-PBE0's was 7%, r²SCAN's 10% and PBEsol's 19%. HSE06's median error in 16 measured quadrupole couplings' sizes was 8%, and 58 of 71 centres had the point group of their source's model. Signs weren't checked, and many of the measured values were read from abstracts or from others' tables. Another 8 measured centres have no finished calculation.", "known_error": "In tests in HSE06 on a few centres, the largest coupling of the atom with the most spin changed by up to 7% in a cell twice as large (5 centres, in SiC, AlN, Si₃N₄ and HfO₂), by up to 3% with a higher cutoff and finer grids (9 centres), and by under 1% when relaxed further (10). In the first two of those tests, weaker couplings changed by up to 11% and 6%. All of those were at the Γ point. For five more centres in smaller cells of InGaZnO₄, In₂O₃ and ZnO, three of them at a mean-value point, the higher cutoff and finer grids changed none by over 4%. In narrower gaps the spin reaches further, and the errors are larger: for Se⁺ in Si, in PBEsol, 512 sites on a mesh changed the nearest Si's coupling by about 20%, and a weaker one by over a factor of two. Each PAW file was tested on a few small radicals or free ions, against all-electron X2C in PySCF in the same functional, with the coupling's operator by our own code. Each isotope below has VASP's error in a for the worst test with s-like spin, and for the worst with pure p or d spin, whose a comes from polarisation alone, where there was such a test. Those errors are percentages of the all-electron HSE06 value, and a positive one lies on the side away from zero. With p or d spin, much of r²SCAN's and PBEsol's difference from HSE06 in a is this error in the core's treatment, so b and the atoms' spins compare the functionals more fairly. The field gradients weren't tested in that way. Quadrupole couplings of B, Zn, Ga, Ge and In may be somewhat off. Searching 47 defects again, with three times the random moves, found a state that was over 0.1 eV lower at 5 of their 154 stable charges (3%), all in oxides.", "definitions": "Couplings are for H = S·A·I, with the state's whole spin S, and include the sign of the isotope's magnetic moment. The isotropic part a is the contact term. The axial part b is half of the dipolar principal value of largest size, so an axial tensor has a + 2b along its axis and a − b across it. At g = 2, 28.0 MHz splits a line by 1 mT. Vzz is the electric field gradient's principal value of largest size, and η is |Vxx − Vyy|/|Vzz|. In the methods other than HSE06, b and Vzz are from the principal values whose axes lie nearest to HSE06's. An atom's spin is the net spin, in electrons, of all the space that is nearer to it than to any other atom, so a vacancy's is shared among its neighbours. The parts by angular momentum are those within its PAW sphere, which misses much of a diffuse orbital and can take in some of a neighbour's. Places are in Å from the defect's middle. They and the axes are in the Cartesian frame of the primitive cell below. A small v is a vacancy.", "notes": ["Spin lies in the d shell of Fe. Except in high-spin d⁵ and octahedral d³, the missing orbital term can change its couplings by up to a factor of three, or even their sign."], "structure_in_HSE06": {"in_words": "One Fe lies on a 5-fold site of Ga, with 5 O at 1.81 to 1.98 Å.", "atoms_as_element_x_y_z_spin": ["Fe 0.00 0.00 0.00 3.58", "O -0.01 0.00 1.81 -0.01", "O 1.58 0.92 -0.18 0.16", "O 0.02 -1.88 -0.15 0.13", "O -1.61 0.97 -0.16 0.13", "O 0.03 0.02 -1.98 -0.06"]}, "spin_on_all_atoms_by_element": {"HSE06": {"Fe": 3.58, "Ga": 0.02, "In": 0.01, "O": 0.36, "Zn": 0.03}, "DD-PBE0": {"Fe": 3.58, "Ga": 0.02, "In": 0.01, "O": 0.37, "Zn": 0.03}, "r²SCAN": {"Fe": 3.38, "Ga": 0.02, "In": 0.01, "O": 0.55, "Zn": 0.04}, "PBEsol": {"Fe": 3.14, "Ga": 0.02, "In": 0.01, "O": 0.77, "Zn": 0.06}}, "isotopes": {"⁵⁷Fe": {"I": "1/2", "γ/2π_MHz/T": 1.379, "natural_abundance_percent": 2.119, "tests_on_radicals": {"with pure d spin": {"all_electron_a_in_HSE06_MHz": -40.0, "VASP's_error_percent": {"HSE06": -3, "r²SCAN": 23, "PBEsol": 2}}}}, "¹⁷O": {"I": "5/2", "γ/2π_MHz/T": -5.774, "Q_barn": -0.0256, "natural_abundance_percent": 0.038, "tests_on_radicals": {"with s-like spin": {"all_electron_a_in_HSE06_MHz": -275, "VASP's_error_percent": {"HSE06": 3, "r²SCAN": 15, "PBEsol": 6}}, "with pure p spin": {"all_electron_a_in_HSE06_MHz": -58.8, "VASP's_error_percent": {"HSE06": 5, "r²SCAN": 69, "PBEsol": 19}}, "VASP's_error_in_b_in_HSE06_percent": 2}}, "⁶⁹Ga": {"I": "3/2", "γ/2π_MHz/T": 10.248, "Q_barn": 0.171, "natural_abundance_percent": 60.108, "tests_on_radicals": {"with s-like spin": {"all_electron_a_in_HSE06_MHz": 1783, "VASP's_error_percent": {"HSE06": -1, "r²SCAN": -3, "PBEsol": 0}}, "with pure p spin": {"all_electron_a_in_HSE06_MHz": -310, "VASP's_error_percent": {"HSE06": 22, "r²SCAN": 31, "PBEsol": 5}}, "VASP's_error_in_b_in_HSE06_percent": -2}}, "¹¹⁵In": {"I": "9/2", "γ/2π_MHz/T": 9.386, "Q_barn": 0.77, "natural_abundance_percent": 95.71, "tests_on_radicals": {"with s-like spin": {"all_electron_a_in_HSE06_MHz": 3007, "VASP's_error_percent": {"HSE06": -3, "r²SCAN": 0, "PBEsol": 1}}, "with pure p spin": {"all_electron_a_in_HSE06_MHz": -489, "VASP's_error_percent": {"HSE06": -3, "r²SCAN": 2, "PBEsol": -2}}, "VASP's_error_in_b_in_HSE06_percent": 0}}, "⁶⁷Zn": {"I": "5/2", "γ/2π_MHz/T": 2.669, "Q_barn": 0.122, "natural_abundance_percent": 4.1, "tests_on_radicals": {"with s-like spin": {"all_electron_a_in_HSE06_MHz": 577, "VASP's_error_percent": {"HSE06": -2, "r²SCAN": -1, "PBEsol": 0}}, "VASP's_error_in_b_in_HSE06_percent": 3}}}, "about_the_shells": "No symmetry was imposed on the runs. The approximate point group has those of the crystal's operations that keep the nearby atoms within 0.07 Å (0.2 Å in a flexible network, if its bonds match), and the main spins and their couplings within 15%, in HSE06 or on a mesh if one was run. Spins and tensors are averaged over it, since the supercell and its k-point often have less symmetry than the defect. Where they split like nuclei by more than that, the group found is too low. A shell is the nuclei of one element that lie about as far from the defect's middle and whose principal values match within about 5% of the largest, by symmetry or by chance. Its values are their mean, and its place, neighbours and axis are those of one of them. Only the defect's own atoms, those with the most spin and the most strongly coupled are given, and none that lies nearly as close to the defect's image in the next cell. The values are for one frozen structure, whose spin can be gathered on fewer atoms than ESR finds. A real centre that hops or tunnels between like distortions shows their average, and one on another of the host's sites may differ.", "approximate_point_group": "Cs", "shells": [{"nucleus": "⁵⁷Fe", "count": 1, "role": "the defect's own and the one with the most spin in HSE06", "place_Å": "0.00 0.00 0.00", "neighbours": "5 O at 1.81 to 1.98 Å", "spin_on_each_atom": {"HSE06": 3.584, "DD-PBE0": 3.575, "r²SCAN": 3.383, "PBEsol": 3.141}, "spin_in_its_sphere_in_HSE06": {"s": 0.015, "p": 0.056, "d": 3.475}, "isotropic_a_MHz": {"HSE06": -17.0, "DD-PBE0": -17.1, "r²SCAN": -13.7, "PBEsol": -14.1}, "core's_part_of_a_in_HSE06_MHz": -30.2, "axial_b_MHz": {"HSE06": -3.57, "DD-PBE0": -3.6, "r²SCAN": -3.74, "PBEsol": -4.09}, "principal_values_in_HSE06_MHz": [-24.1, -13.6, -13.2], "axis_of_b_in_HSE06": "-0.01 -0.01 1.00"}, {"nucleus": "¹⁷O", "count": 2, "place_Å": "0.02 -1.88 -0.15", "from_the_nearest_atom_with_the_most_spin_Å": 1.89, "neighbours": "1 Fe at 1.89 Å, 1 Ga at 1.92 Å and 1 Zn at 2.02 Å", "spin_on_each_atom": {"HSE06": 0.129, "DD-PBE0": 0.13, "r²SCAN": 0.153, "PBEsol": 0.178}, "spin_in_its_sphere_in_HSE06": {"s": 0.006, "p": 0.1}, "isotropic_a_MHz": {"HSE06": -13.3, "DD-PBE0": -13.3, "r²SCAN": -15.9, "PBEsol": -11.6}, "core's_part_of_a_in_HSE06_MHz": 4.24, "axial_b_MHz": {"HSE06": -1.67, "DD-PBE0": -1.69, "r²SCAN": -1.78, "PBEsol": -1.54}, "principal_values_in_HSE06_MHz": [-16.7, -11.9, -11.4], "axis_of_b_in_HSE06": "0.23 0.95 -0.22", "quadrupole_coupling_eQVzz/h_MHz": {"HSE06": 5.08, "DD-PBE0": 5.09, "r²SCAN": 4.85, "PBEsol": 4.47}, "η_in_HSE06": 0.49}, {"nucleus": "¹⁷O", "count": 1, "place_Å": "1.58 0.92 -0.18", "from_the_nearest_atom_with_the_most_spin_Å": 1.83, "neighbours": "1 Fe at 1.83 Å and 2 Zn at 2.00 Å", "spin_on_each_atom": {"HSE06": 0.155, "DD-PBE0": 0.157, "r²SCAN": 0.188, "PBEsol": 0.218}, "spin_in_its_sphere_in_HSE06": {"s": 0.006, "p": 0.122}, "isotropic_a_MHz": {"HSE06": -12.8, "DD-PBE0": -12.7, "r²SCAN": -15.8, "PBEsol": -10.6}, "core's_part_of_a_in_HSE06_MHz": 5.32, "axial_b_MHz": {"HSE06": 1.07, "DD-PBE0": 1.08, "r²SCAN": 1.15, "PBEsol": 0.82}, "principal_values_in_HSE06_MHz": [-14.1, -13.7, -10.6], "axis_of_b_in_HSE06": "-0.23 -0.13 0.96", "quadrupole_coupling_eQVzz/h_MHz": {"HSE06": -3.87, "DD-PBE0": -3.87, "r²SCAN": -3.46, "PBEsol": -2.97}, "η_in_HSE06": 0.9}, {"nucleus": "¹⁷O", "count": 1, "place_Å": "-0.01 0.00 1.81", "from_the_nearest_atom_with_the_most_spin_Å": 1.81, "neighbours": "1 Fe at 1.81 Å and 3 In at 2.33 to 2.34 Å", "spin_on_each_atom": {"HSE06": -0.006, "DD-PBE0": -0.004, "r²SCAN": 0.05, "PBEsol": 0.098}, "spin_in_its_sphere_in_HSE06": {"s": 0.002, "p": -0.016}, "isotropic_a_MHz": {"HSE06": -4.91, "DD-PBE0": -4.79, "r²SCAN": -5.58, "PBEsol": -2.98}, "core's_part_of_a_in_HSE06_MHz": -0.42, "axial_b_MHz": {"HSE06": 6.15, "DD-PBE0": 6.1, "r²SCAN": 4.8, "PBEsol": 4.2}, "principal_values_in_HSE06_MHz": [-11.2, -10.9, 7.4], "axis_of_b_in_HSE06": "-0.02 -0.01 1.00", "quadrupole_coupling_eQVzz/h_MHz": {"HSE06": -6.12, "DD-PBE0": -6.08, "r²SCAN": -5.01, "PBEsol": -4.15}, "η_in_HSE06": 0.04}, {"nucleus": "⁶⁹Ga", "count": 1, "place_Å": "1.63 0.94 -2.46", "from_the_nearest_atom_with_the_most_spin_Å": 3.1, "neighbours": "4 O at 1.87 to 1.91 Å", "spin_on_each_atom": {"HSE06": 0.004, "DD-PBE0": 0.004, "r²SCAN": 0.004, "PBEsol": 0.005}, "spin_in_its_sphere_in_HSE06": {"s": 0.002, "p": 0.003}, "isotropic_a_MHz": {"HSE06": 7.82, "DD-PBE0": 7.79, "r²SCAN": 8.45, "PBEsol": 9.06}, "axial_b_MHz": {"HSE06": 0.95, "DD-PBE0": 0.96, "r²SCAN": 0.97, "PBEsol": 1.02}, "principal_values_in_HSE06_MHz": [9.72, 6.93, 6.8], "axis_of_b_in_HSE06": "-0.56 -0.32 0.76", "quadrupole_coupling_eQVzz/h_MHz": {"HSE06": -12.7, "DD-PBE0": -12.7, "r²SCAN": -11.9, "PBEsol": -11.1}, "η_in_HSE06": 0.46}, {"nucleus": "⁶⁹Ga", "count": 2, "place_Å": "-1.66 2.87 0.03", "from_the_nearest_atom_with_the_most_spin_Å": 3.32, "neighbours": "5 O at 1.87 to 2.15 Å", "spin_on_each_atom": {"HSE06": 0.005, "DD-PBE0": 0.005, "r²SCAN": 0.006, "PBEsol": 0.008}, "spin_in_its_sphere_in_HSE06": {"s": 0.002, "p": 0.003, "d": 0.002}, "isotropic_a_MHz": {"HSE06": 7.63, "DD-PBE0": 7.64, "r²SCAN": 9.4, "PBEsol": 11.9}, "axial_b_MHz": {"HSE06": 0.88, "DD-PBE0": 0.89, "r²SCAN": 0.95, "PBEsol": 1.05}, "principal_values_in_HSE06_MHz": [9.39, 7.07, 6.42], "axis_of_b_in_HSE06": "-0.11 0.99 0.09", "quadrupole_coupling_eQVzz/h_MHz": {"HSE06": -8.34, "DD-PBE0": -8.35, "r²SCAN": -7.82, "PBEsol": -7.39}, "η_in_HSE06": 0.98}, {"nucleus": "¹¹⁵In", "count": 2, "place_Å": "-0.02 -1.95 3.10", "from_the_nearest_atom_with_the_most_spin_Å": 3.66, "neighbours": "6 O at 2.13 to 2.33 Å", "spin_on_each_atom": {"HSE06": 0.003, "DD-PBE0": 0.003, "r²SCAN": 0.003, "PBEsol": 0.004}, "spin_in_its_sphere_in_HSE06": {"s": 0.001, "p": 0.002}, "isotropic_a_MHz": {"HSE06": 5.21, "DD-PBE0": 5.0, "r²SCAN": 3.66, "PBEsol": 2.46}, "axial_b_MHz": {"HSE06": 0.73, "DD-PBE0": 0.73, "r²SCAN": 0.83, "PBEsol": 1.0}, "principal_values_in_HSE06_MHz": [6.67, 4.55, 4.42], "axis_of_b_in_HSE06": "0.00 -0.70 0.72", "quadrupole_coupling_eQVzz/h_MHz": {"HSE06": 191, "DD-PBE0": 191, "r²SCAN": 180, "PBEsol": 180}, "η_in_HSE06": 0.91}, {"nucleus": "⁶⁷Zn", "count": 2, "place_Å": "1.65 2.89 0.13", "from_the_nearest_atom_with_the_most_spin_Å": 3.33, "neighbours": "4 O at 1.97 to 2.00 Å", "spin_on_each_atom": {"HSE06": 0.007, "DD-PBE0": 0.007, "r²SCAN": 0.01, "PBEsol": 0.014}, "spin_in_its_sphere_in_HSE06": {"s": 0.002, "p": 0.003, "d": 0.003}, "isotropic_a_MHz": {"HSE06": 1.48, "DD-PBE0": 1.49, "r²SCAN": 1.76, "PBEsol": 2.4}, "axial_b_MHz": {"HSE06": 0.29, "DD-PBE0": 0.29, "r²SCAN": 0.37, "PBEsol": 0.45}, "principal_values_in_HSE06_MHz": [2.06, 1.28, 1.1], "axis_of_b_in_HSE06": "0.14 0.98 0.14", "quadrupole_coupling_eQVzz/h_MHz": {"HSE06": 6.4, "DD-PBE0": 6.43, "r²SCAN": 6.95, "PBEsol": 7.2}, "η_in_HSE06": 0.95}], "agreement_between_methods": {"about": "Each is against HSE06. The overlap is 1 − Σ|s − s′|/Σ(|s| + |s′|) over all atoms, and is 1 where their spins are the same. The counts and the mean are over the shells above that have a principal value of 5 MHz or more in HSE06, and the mean is of the changes' sizes, in the principal value whose axis lies nearest to that of HSE06's largest. DD-PBE0 has nearly HSE06's share of exact exchange in this host, so their agreement is little test.", "DD-PBE0": {"overlap_of_the_atoms'_spins": 1.0, "shells_with_the_same_sign_of_a": "7 of 7", "same_strongest_shell": true, "mean_change_in_the_largest_principal_value_percent": 1}, "r²SCAN": {"overlap_of_the_atoms'_spins": 0.95, "shells_with_the_same_sign_of_a": "7 of 7", "same_strongest_shell": true, "mean_change_in_the_largest_principal_value_percent": 15}, "PBEsol": {"overlap_of_the_atoms'_spins": 0.89, "shells_with_the_same_sign_of_a": "7 of 7", "same_strongest_shell": true, "mean_change_in_the_largest_principal_value_percent": 23}}, "host_crystal": {"space_group": "P2/m", "primitive_cell_Å": ["6.6346 0.0248 0.0275", "-1.6479 2.8543 0.0000", "1.6985 0.9806 8.6074"], "supercell_matrix": [[-2, -3, 1], [0, 3, -1], [-1, -3, -1]], "nearest_image_Å": 13.2}, "run_times": ["a rough start in PBEsol or PBEsol+U, an HSE06 relaxation, and the couplings in HSE06 and then in the three other methods, in VASP (168 atoms): 11,803 s on 32 vCPUs (AMD EPYC)."]}